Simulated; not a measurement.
{"material": "amorphous SiO₂/largely crystalline HfO₂ with an oxide layer of 50% Gd and 50% Nb", "family": "dipole layers between amorphous silica and largely crystalline hafnia", "design": {"dopant": "Nb", "codopant": "Gd", "share": 50}, "added_cations_1e14_per_cm2": {"Gd": 3.63, "Nb": 3.63}, "method": "Learned potentials made this structure. NEP89 quenched the two films, and PET-MAD relaxed them, and then, with every mass set to 25 u, melted the middle of the stack at 5000 K, held it at 3200 K for 4.5 ps, cooled it to 1400 K in 9 ps and then to 100 K, and relaxed it. r²SCAN in VASP at 420 eV (PAW, Γ point, dipole correction) then relaxed it for up to 12 steps, towards 0.12 eV/Å. Atoms tagged 0 stayed where the potentials put them, and those tagged 2 moved as one body. A threshold shift is the vacuum step of a blank, which is the same stack with a layer of HfO₂, less this stack's. The learned potential is poor for open 4f shells, so it melted Y in place of Gd, and only the DFT relaxation tells the two apart. There Gd is trivalent, with its 4f electrons held in the core, so their levels are left out of the gap. Our DFT code has no PAW file of Eu, Gd or Yb with 4f in the core, so VASP calculated these cells. The undoped ones are our DFT code's.", "check_against_measurements": "This method missed its check: for six elements, differences between mean shifts were 0.32 V off, where 0.25 was allowed and predicting no change gives 0.44. That supports a large change's direction, and not its size. The other quantities are unchecked. Measured with Gd alone, in other stacks: about −0.35 V from a cap of unknown dose, though +0.11 V without the gate's silicon overlayer (Caraveo-Frescas et al., Applied Physics Letters, 2012). No measured shift was compared for Nb.", "limits": "There is no silicon channel, gate metal or fixed charge, and the layer was put at the interface by hand. The potentials have no explicit long-range electrostatics. PET-MAD's energies favour large dipoles more than r²SCAN's do, so it probably exaggerates differences between layers. The slab's free faces can set its gap. The melt's height is fixed by an assumed volume for each oxide, which the added thickness mostly repeats.", "note": "This is one small glass. Its step scatters from glass to glass by 0.6 to 1.2 V, depending on the layer, so only the mean of many is a prediction. A state's shares are of its weight inside VASP's PAW spheres, and another division would give other shares.", "zero_of_the_shifts": "The blank only adds HfO₂ to HfO₂, which should shift nothing, yet its vacuum step lies 0.26 ± 0.05 V from that of the stack with no layer, for an unknown cause. So the zero of these shifts is unsure by about that much, and those from the blank were mostly more negative than the measured ones. This layer's mean shift is negative from the blank and positive from the stack with no layer, so the calculation doesn't show which way it moves a threshold.", "threshold_shift_of_all_cells_V": {"mean": -0.213, "standard_error": 0.074, "cells": 127, "mean_from_the_stack_with_no_layer": 0.05}, "r2SCAN": {"vacuum_step_hafnia_less_silica_eV": -1.439, "slab_gap_eV": 3.332, "highest_filled_state_shares": {"O": 0.93, "Si": 0.0, "Hf": 0.07, "Nb": 0.0, "Gd": 0.0}, "lowest_empty_state_shares": {"O": 0.14, "Si": 0.0, "Hf": 0.03, "Nb": 0.81, "Gd": 0.01}, "threshold_shift_V": 0.294, "largest_force_left_eV_per_angstrom": 0.074, "dopants": {"Gd": {"effective_coordination_number": 5.85, "oxygen_bond_angstrom": 2.29, "share_of_its_oxygens_on_Si": 0.47, "share_of_its_oxygens_on_Hf": 0.26}, "Nb": {"effective_coordination_number": 4.71, "oxygen_bond_angstrom": 1.949, "share_of_its_oxygens_on_Si": 0.26, "share_of_its_oxygens_on_Hf": 0.42}}, "Si_O_Si_bridges": 42, "oxygens_on_one_Si": 12, "O_O_bonds": 0}, "structure_from_the_learned_potentials": {"cell_angstrom": [10.5, 10.5, 30.0], "elements": "O O O O O O O O O Si O O Si Si O Si Si Si O O O O O O O Si O O O O O Si O O O O O O O O O O Si Si Si O Si O O O Si O O O Si Si O O Si Si Si O Si O Si Si O O Si O Si Si O Hf O O Hf Hf Hf O O Hf Hf O O O O Hf O O O O Hf Hf Hf Hf Hf O O O O Hf Hf O O O Hf O Hf O O O Hf Hf O O Hf O O Hf O Hf O O O Hf Hf O O O O O O Hf O O O O O O O O O O O O O O Nb O O O O Gd O Nb Gd O O O Nb O O O Gd O Nb Gd", "tags": "011011101101010001010010001001110010000111001101111111010001000001001111211122121221111211221111112221122222122211212222221212211111221222121111111111111111111111111111", "positions_angstrom": [[2.528, 2.356, 8.014], [0.617, 9.325, 12.998], [9.411, 0.745, 10.61], [9.384, 2.866, 5.741], [2.842, 2.87, 12.266], [0.53, 4.122, 11.791], [7.105, 0.092, 11.734], [5.701, 1.542, 8.399], [4.777, 1.788, 10.931], [2.309, 8.572, 9.85], [9.777, 0.232, 6.011], [2.571, 8.244, 11.426], [1.121, 2.605, 8.788], [8.068, 1.316, 11.335], [4.651, 5.591, 5.471], [5.046, 5.304, 8.626], [5.757, 1.38, 6.786], [9.853, 9.795, 10.012], [10.267, 6.33, 7.827], [9.431, 3.495, 14.597], [6.161, 8.542, 8.129], [0.676, 4.146, 8.631], [2.915, 0.252, 12.136], [8.3, 8.687, 6.459], [2.06, 7.514, 8.612], [2.782, 2.344, 6.395], [3.794, 9.116, 9.354], [6.246, 7.569, 5.686], [6.214, 5.723, 7.594], [8.838, 8.786, 10.903], [0.959, 9.524, 9.992], [10.05, 5.345, 11.467], [2.756, 3.814, 5.707], [6.211, 10.37, 6.312], [7.27, 2.334, 10.381], [10.495, 1.789, 7.947], [9.468, 9.701, 8.465], [2.093, 6.323, 6.302], [4.251, 1.66, 6.173], [2.859, 9.015, 14.072], [1.252, 2.129, 10.314], [6.053, 8.522, 10.662], [6.706, 8.83, 6.632], [8.045, 3.649, 6.328], [2.23, 9.312, 12.626], [0.562, 1.86, 12.983], [3.29, 5.213, 6.29], [7.363, 8.149, 12.896], [8.476, 2.026, 12.738], [4.773, 6.646, 9.481], [3.866, 1.586, 12.276], [5.444, 3.994, 9.503], [3.327, 9.088, 17.126], [0.258, 6.74, 11.592], [1.117, 7.121, 7.341], [9.699, 2.068, 13.797], [1.428, 1.684, 5.747], [7.371, 4.934, 5.499], [9.78, 4.975, 8.593], [1.31, 2.731, 11.819], [6.162, 5.963, 5.988], [6.855, 2.518, 6.351], [9.676, 9.382, 6.895], [8.59, 4.231, 7.768], [10.389, 1.69, 6.315], [5.165, 8.226, 9.368], [3.717, 4.89, 7.82], [0.492, 8.458, 6.649], [5.088, 6.048, 16.973], [9.23, 5.152, 10.082], [5.746, 2.418, 9.789], [7.266, 8.999, 11.559], [3.646, 9.08, 24.529], [3.947, 4.528, 19.03], [7.219, 1.624, 16.337], [5.513, 3.281, 18.928], [1.897, 2.679, 24.098], [1.897, 7.928, 24.096], [0.157, 4.246, 18.73], [7.148, 6.639, 24.465], [2.224, 3.596, 18.571], [3.646, 5.264, 22.998], [5.397, 7.927, 24.097], [0.102, 7.961, 20.751], [0.268, 3.059, 17.038], [5.765, 7.074, 15.975], [7.343, 5.505, 20.812], [0.15, 0.014, 22.998], [8.933, 8.998, 14.873], [0.508, 8.946, 17.549], [0.144, 3.83, 24.522], [5.395, 9.394, 22.709], [2.019, 1.808, 20.458], [5.476, 1.798, 20.407], [3.842, 9.7, 19.067], [10.35, 9.411, 19.366], [7.243, 4.389, 19.151], [0.208, 0.32, 20.827], [0.148, 6.64, 24.465], [3.648, 1.39, 24.471], [1.897, 4.143, 22.707], [6.98, 9.63, 18.98], [2.097, 1.971, 17.085], [8.899, 9.398, 22.705], [1.899, 1.417, 22.517], [8.9, 6.669, 22.51], [8.897, 2.677, 24.091], [0.148, 9.081, 24.522], [8.91, 1.648, 20.345], [7.144, 3.828, 24.518], [5.393, 1.415, 22.511], [7.148, 1.388, 24.462], [8.991, 6.66, 20.437], [1.763, 6.768, 20.451], [5.397, 6.666, 22.513], [7.279, 2.845, 20.607], [5.395, 2.678, 24.092], [8.896, 4.146, 22.703], [8.902, 1.418, 22.509], [0.146, 5.263, 22.996], [1.899, 6.665, 22.513], [7.147, 0.012, 22.996], [0.195, 2.8, 20.178], [3.647, 3.831, 24.524], [3.959, 1.856, 16.526], [7.146, 5.263, 22.996], [3.647, 0.013, 23.002], [3.424, 5.577, 20.64], [5.419, 0.568, 18.807], [7.275, 9.103, 17.091], [2.274, 8.438, 19.475], [3.608, 0.296, 20.832], [1.9, 9.392, 22.705], [8.898, 7.93, 24.093], [8.512, 8.357, 19.51], [3.646, 6.638, 24.468], [0.147, 1.389, 24.468], [5.394, 4.145, 22.702], [2.092, 0.781, 18.704], [7.147, 9.079, 24.522], [7.161, 0.288, 20.809], [1.181, 6.15, 18.52], [0.182, 5.396, 20.809], [5.956, 9.659, 14.753], [1.372, 7.382, 15.7], [8.996, 5.486, 18.757], [8.178, 6.621, 14.899], [1.793, 0.692, 15.679], [2.026, 7.616, 17.326], [3.694, 2.893, 20.562], [4.657, 4.571, 16.468], [3.618, 6.407, 17.705], [5.886, 5.715, 18.385], [3.961, 10.387, 15.227], [9.622, 1.179, 15.157], [7.99, 4.914, 14.3], [9.503, 7.739, 13.021], [8.703, 2.971, 18.479], [6.358, 4.329, 13.877], [7.71, 4.153, 16.236], [7.146, 8.461, 15.357], [8.934, 0.312, 18.845], [5.376, 8.561, 19.397], [8.88, 5.364, 12.64], [5.524, 2.908, 15.432], [4.605, 1.584, 13.724], [8.74, 2.565, 16.471], [0.464, 9.601, 15.274]]}, "structure_after_r2SCAN": {"cell_angstrom": [10.5, 10.5, 30.0], "elements": "O O O O O O O O O Si O O Si Si O Si Si Si O O O O O O O Si O O O O O Si O O O O O O O O O O Si Si Si O Si O O O Si O O O Si Si O O Si Si Si O Si O Si Si O O Si O Si Si O Hf O O Hf Hf Hf O O Hf Hf O O O O Hf O O O O Hf Hf Hf Hf Hf O O O O Hf Hf O O O Hf O Hf O O O Hf Hf O O Hf O O Hf O Hf O O O Hf Hf O O O O O O Hf O O O O O O O O O O O O O O Nb O O O O Gd O Nb Gd O O O Nb O O O Gd O Nb Gd", "tags": "011011101101010001010010001001110010000111001101111111010001000001001111211122121221111211221111112221122222122211212222221212211111221222121111111111111111111111111111", "positions_angstrom": [[2.528, 2.356, 8.014], [0.849, 9.5, 12.904], [9.521, 0.791, 10.591], [9.384, 2.866, 5.741], [3.045, 3.006, 12.181], [0.815, 4.312, 11.705], [7.219, 0.157, 11.745], [5.701, 1.542, 8.399], [4.953, 1.829, 10.91], [2.358, 8.59, 9.816], [9.777, 0.232, 6.011], [2.74, 8.359, 11.394], [1.121, 2.605, 8.788], [8.194, 1.373, 11.333], [4.651, 5.591, 5.471], [5.046, 5.304, 8.626], [5.757, 1.38, 6.786], [9.926, 9.839, 9.983], [10.267, 6.33, 7.827], [9.72, 3.599, 14.545], [6.161, 8.542, 8.129], [0.676, 4.146, 8.631], [3.192, 0.376, 12.217], [8.3, 8.687, 6.459], [2.06, 7.514, 8.612], [2.782, 2.344, 6.395], [3.834, 9.122, 9.284], [6.246, 7.569, 5.686], [6.214, 5.723, 7.594], [8.899, 8.851, 10.878], [1.032, 9.572, 9.951], [10.259, 5.472, 11.38], [2.756, 3.814, 5.707], [6.211, 10.37, 6.312], [7.407, 2.37, 10.336], [10.495, 1.789, 7.947], [9.468, 9.701, 8.465], [2.093, 6.323, 6.302], [4.251, 1.66, 6.173], [3.04, 9.104, 14.05], [1.336, 2.174, 10.313], [6.101, 8.58, 10.679], [6.706, 8.83, 6.632], [8.045, 3.649, 6.328], [2.454, 9.437, 12.587], [0.775, 2.013, 12.918], [3.29, 5.213, 6.29], [7.5, 8.232, 12.916], [8.664, 2.066, 12.738], [4.813, 6.649, 9.506], [4.089, 1.752, 12.264], [5.513, 4.009, 9.482], [3.889, 9.314, 17.029], [0.409, 6.904, 11.316], [1.117, 7.121, 7.341], [9.928, 2.16, 13.755], [1.428, 1.684, 5.747], [7.371, 4.934, 5.499], [9.78, 4.975, 8.593], [1.507, 2.879, 11.756], [6.162, 5.963, 5.988], [6.855, 2.518, 6.351], [9.676, 9.382, 6.895], [8.59, 4.231, 7.768], [10.389, 1.69, 6.315], [5.203, 8.233, 9.386], [3.717, 4.89, 7.82], [0.492, 8.458, 6.649], [5.629, 6.229, 16.938], [9.298, 5.145, 10.11], [5.874, 2.449, 9.749], [7.337, 9.056, 11.562], [4.293, 9.337, 24.428], [4.526, 4.679, 18.942], [7.677, 1.835, 16.436], [6.142, 3.509, 18.865], [2.544, 2.937, 23.998], [2.545, 8.186, 23.996], [0.751, 4.467, 18.708], [7.796, 6.896, 24.365], [2.785, 3.734, 18.536], [4.293, 5.522, 22.898], [6.044, 8.185, 23.997], [0.747, 8.182, 20.623], [0.8, 3.302, 16.983], [6.216, 7.224, 15.852], [7.98, 5.762, 20.734], [0.798, 0.272, 22.897], [9.266, 9.291, 14.682], [1.049, 9.128, 17.52], [0.792, 4.087, 24.422], [6.043, 9.652, 22.609], [2.629, 2.036, 20.371], [6.102, 2.029, 20.322], [4.446, 9.94, 18.954], [10.952, 9.673, 19.321], [7.847, 4.648, 19.086], [0.822, 0.561, 20.767], [0.795, 6.898, 24.364], [4.296, 1.647, 24.371], [2.545, 4.401, 22.606], [7.574, 9.858, 18.924], [2.536, 2.134, 17.039], [9.546, 9.656, 22.605], [2.546, 1.674, 22.416], [9.548, 6.927, 22.41], [9.544, 2.935, 23.991], [0.795, 9.339, 24.422], [9.51, 1.902, 20.277], [7.791, 4.085, 24.418], [6.041, 1.673, 22.41], [7.795, 1.646, 24.362], [9.625, 6.91, 20.351], [2.41, 6.985, 20.367], [6.044, 6.924, 22.413], [7.883, 3.089, 20.549], [6.042, 2.936, 23.992], [9.544, 4.404, 22.603], [9.55, 1.676, 22.409], [0.794, 5.521, 22.896], [2.547, 6.923, 22.413], [7.794, 0.269, 22.896], [0.801, 3.029, 20.148], [4.294, 4.088, 24.424], [4.38, 1.976, 16.482], [7.793, 5.521, 22.896], [4.294, 0.27, 22.902], [4.044, 5.775, 20.543], [6.035, 0.798, 18.73], [7.812, 9.28, 17.054], [2.939, 8.649, 19.414], [4.23, 0.533, 20.728], [2.547, 9.65, 22.604], [9.546, 8.188, 23.993], [9.112, 8.633, 19.493], [4.294, 6.896, 24.368], [0.795, 1.646, 24.368], [6.042, 4.402, 22.602], [2.596, 0.949, 18.654], [7.795, 9.337, 24.422], [7.795, 0.535, 20.723], [1.795, 6.319, 18.482], [0.813, 5.638, 20.741], [6.352, 9.994, 14.77], [1.829, 7.477, 15.686], [9.62, 5.725, 18.699], [8.727, 6.881, 14.933], [2.129, 0.877, 15.651], [2.588, 7.804, 17.272], [4.319, 3.101, 20.458], [5.154, 4.71, 16.564], [4.195, 6.622, 17.685], [6.499, 5.95, 18.307], [4.267, 10.566, 15.059], [9.99, 1.315, 15.145], [8.379, 5.148, 14.396], [9.736, 7.896, 12.908], [9.316, 3.216, 18.498], [6.705, 4.618, 13.988], [8.237, 4.401, 16.333], [7.534, 8.708, 15.292], [9.558, 0.579, 18.751], [5.969, 8.807, 19.315], [9.226, 5.531, 12.665], [5.978, 3.02, 15.444], [4.892, 1.842, 13.668], [9.253, 2.738, 16.497], [0.849, 9.695, 15.239]]}, "run_times": ["melt and quench of 2 cells with the learned potential PET-MAD, 64 runs (168 atoms): 2,176 to 6,065 s each on 4 vCPUs (AMD EPYC, Intel Xeon).", "r²SCAN relaxation in VASP, 128 runs (168 atoms): 936 to 8,833 s each on 16 vCPUs (AMD EPYC, Intel Xeon).", "HSE06 single point in VASP, 4 runs (168 atoms): 1,689 to 2,091 s each on 16 vCPUs (AMD EPYC)."]}